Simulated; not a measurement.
{"formula": "Sn3BrF5", "space_group": "P2_1/c", "property": "elastic stiffness", "method": {"name": "r²SCAN, from the stresses under small strains with the atoms relaxed, at 0 K", "program": "dft", "known_error": "In our tests of r²SCAN on semiconductors and insulators without moments, the bulk modulus was typically 6% from the measured one (167 crystals), and the shear modulus 4%, mostly too high (57)."}, "notes": ["The values leave out spin–orbit coupling.", "The remaining notes are on the crystal's structure and ground state.", "The gap of a halide in r²SCAN is typically 25 to 35% too narrow, by our tests."], "caution": "Some of these results are doubtful; see the notes after them.", "structure": {"cell": {"a": 4.399, "b": 12.552, "c": 13.483, "beta": 109.01}, "sites": [["Sn", "4e", 0.0079, 0.1242, 0.1568], ["Sn", "4e", 0.4491, 0.1624, 0.8717], ["Sn", "4e", 0.5014, 0.6048, 0.8982], ["Br", "4e", 0.1424, 0.6167, 0.1238], ["F", "4e", 0.1021, 0.6219, 0.5123], ["F", "4e", 0.13, 0.163, 0.6551], ["F", "4e", 0.2838, 0.6082, 0.7273], ["F", "4e", 0.3671, 0.5053, 0.3783], ["F", "4e", 0.4181, 0.7211, 0.393]], "relaxed_in": "r²SCAN", "starting_structure": "a measured one from the Crystallography Open Database"}, "values": {"bulk_modulus_GPa": null, "shear_modulus_GPa": null, "young_modulus_GPa": null, "poisson_ratio": null, "elastically_stable": null, "elastic_constants_GPa": null, "density_g_per_cm3": 5.01}, "ground_state": {"method": "r²SCAN", "program": "dft", "energy_above_hull_meV_per_atom": 9, "magnetic_order": "none"}, "notes_on_the_results": {"notes": ["A strain of about 1% moves atoms by up to 0.16 Å, too far for the stresses to be taken as linear in it, so there are no reliable elastic constants. The crystal is very soft along that motion, or unstable. Atoms of the site Br move furthest, one of them roughly along [01−1], under the strain ε₅ = −1.5%, ε₆ = +1.5% (x along a and y in the plane of a and b).", "A linear fit to the stresses all the same gives, in GPa, C₁₁ = 21.3, C₁₂ = 14.2, C₁₃ = 9.9, C₂₂ = 38.1, C₂₃ = 19.2, C₃₃ = 37.2, C₄₄ = 7.2, C₅₅ = 9.5, C₆₆ = 11.4, C₁₅ = 1.1, C₂₅ = 1.4, C₃₅ = −3.6, C₄₆ = −0.9 (atoms relaxed under strains of about 1%, x along a and y in the plane of a and b). Hill's mean of those gives a bulk modulus of 19.0 GPa and a shear modulus of 8.8 GPa. These numbers may be far off, and don't count as results."]}, "run_times": {"this_property": ["r²SCAN relaxation in a fixed cell for the elastic constants, 8 runs (36 atoms, 45 k-points): from 31 s (7 steps) to 2.6 min (10 steps) on 16 vCPUs, summing to 15 min."]}}